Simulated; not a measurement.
{"formula": "AuAlSe2", "space_group": "Ibam", "property": "relaxed structure and formation energy", "method": {"name": "r²SCAN+rVV10", "program": "our DFT code", "known_error": "On layered crystals in our tests, it missed measured formation enthalpies by 0.08 eV per atom and volumes by 1.9% on average. Its competing phases and elements may have used any of our builds. Put on one zero, their energies agreed within 0.13 meV per atom in nine of ten, but about one magnetic run in fifty ended in another state."}, "notes": ["A learned potential took the relaxation's first steps, and DFT finished it. No distortion of lower symmetry was looked for, except any that an order of spins or orbitals brings, so the crystal may be unstable against one.", "The values with spin–orbit coupling rest on a further run, with no atom moved. All the others leave it out. In our tests on six compounds, our DFT code and VASP differed by 0.01 eV per atom on average in the coupling's effect on the formation energy.", "The hull is built from a list of measured and predicted phases of these elements, in the same method. Most of those were relaxed by a learned potential and then loosely by DFT, which in a few left the potential's cell as it was.", "In our tests the cohesive energies of 22 transition metals missed by 0.4 eV per atom on average, and a compound carries its elements' errors in proportion.", "The formation energy is relative to fcc Au, fcc Al and trigonal Se.", "The gap in r²SCAN+rVV10 is typically 20 to 30% too narrow, by our tests.", "With spin–orbit coupling a gap in r²SCAN+rVV10 is usually too narrow, so it needn't be nearer the real one than the gap without."], "caution": "Some of these results are doubtful; see the notes after them.", "structure": {"cell": {"a": 6.598, "b": 9.407, "c": 6.189}, "sites": [["Au", "4c", 0, 0, 0], ["Al", "4b", 0.5, 0, 0.25], ["Se", "8j", 0.1911, 0.3551, 0]], "relaxed_in": "r²SCAN+rVV10", "before_relaxation": {"source": "a guess, made by putting other elements into another crystal's structure, and relaxing or resizing it with learned potentials", "space_group": "Ibam", "cell": {"a": 6.55, "b": 10.232, "c": 6.114}, "sites": [["Au", "4c", 0, 0, 0], ["Al", "4b", 0.5, 0, 0.25], ["Se", "8j", 0.1916, 0.3637, 0]]}}, "values": {"formation_energy_eV_per_atom": -0.644, "energy_above_hull_meV_per_atom": 1, "cohesive_energy_eV_per_atom": 3.88, "band_gap_eV": 1.61, "gap_is_direct": false, "least_direct_gap_eV": 1.76, "density_g_per_cm3": 6.6, "volume_Å3_per_atom": 24.01, "magnetic_order": "none", "formation_energy_with_spin_orbit_eV_per_atom": -0.629, "band_gap_with_spin_orbit_eV": 1.48, "least_direct_gap_with_spin_orbit_eV": 1.6, "dimensions_of_bonding": 2, "is_polar": false, "nearest_neighbours_Å": {"Al–Se": 2.42, "Au–Se": 2.45}, "neighbours": {"Au": "2 Se at 2.45 Å (180° apart) and 2 Au at 3.09 Å [2 more Se at 3.57 Å]", "Al": "4 Se at 2.42 Å [AlSe₄ tetrahedron, angles 100 to 117°]", "Se": "2 Al at 2.42 Å and 1 Au at 2.45 Å"}, "shortest_distances_of_other_pairs_Å": {"Al–Al": 3.09, "Au–Al": 3.64}, "lowest_mixture_of_other_formulas": [{"formula": "Al2Se3", "space_group": "Pnma", "share_of_atoms": 0.625, "formation_energy_eV_per_atom": -0.996, "structure_is_by_analogy": true}, {"formula": "AuSe", "space_group": "C2/m", "share_of_atoms": 0.25, "formation_energy_eV_per_atom": -0.088, "structure_is_from": "the Materials Project"}, {"formula": "Au", "share_of_atoms": 0.125}], "energy_above_that_mixture_meV_per_atom": 1}, "notes_on_the_results": {"notes": ["Through its 4 Se, Al shares edges with 2 Al. That count leaves out Au.", "The strongest bonds, judged by their lengths, form layers, and the shortest contact between those is Au–Se at 3.57 Å.", "The Al₂Se₃ in the mixture lies 5 meV per atom below a measured form, which is in space group Cc (COD 2310488).", "Only estimates put some other structures of this formula higher, so one may still be lower. They rest partly on a stored DFT result in our DFT code's r²SCAN+D4, shifted by a fit to the scale of our DFT code's r²SCAN+rVV10, and partly on a structure that a learned potential relaxed, and DFT didn't.", "No moments survive from a start with parallel spins.", "The band gap is indirect, from the zone-boundary point k = (0, 1, 0) to a point near k = (0, 0.19, 0). The least direct gap lies at the zone-boundary point k = (0, 1, 0). Here k is in the reciprocal axes of the conventional cell."]}, "run_times": {"relaxation_and_ground_state": ["The learned potential PET-MAD, first guess at the structure, which DFT may not use (8 atoms): 11 s on 4 vCPUs (AMD EPYC).", "Our DFT code, r²SCAN+rVV10 single point, 2 runs (8 atoms): 6 s (45 k-points) and 9 s (48 k-points, spin-polarised) on 4 vCPUs (AMD EPYC).", "Our DFT code, r²SCAN+rVV10 relaxation (8 atoms, 48 k-points, 8 steps): 15 s on 4 vCPUs (AMD EPYC).", "Our DFT code, r²SCAN+rVV10 relaxation (8 atoms, 192 k-points, 6 steps): 11 s on 16 vCPUs (AMD EPYC).", "Our DFT code, r²SCAN+rVV10 single point with band energies, 5 runs (8 atoms, 48 k-points): from 5 s to 9 s (both of those: bands at 7 k-points) on 4 vCPUs (AMD EPYC), summing to 36 s.", "Our DFT code, r²SCAN+rVV10+SOC single point with band energies, 2 runs (8 atoms, 45 k-points): 6 s (bands at 11 k-points) and 7 s (with a search for the band edges over many further k-points) on 16 vCPUs (AMD EPYC).", "Together these used 12 vCPU-minutes."]}}